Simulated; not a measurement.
{"material": "amorphous Al₇₉Si₂₁ oxynitride with 16% N", "family": "amorphous high-κ oxides", "design": {"base": "Al", "second": "Si", "second_percent": 21, "third": null, "third_percent": 0, "fourth": null, "fourth_percent": 0, "nitrogen": 16}, "nominal_atomic_percent": {"Al": 31.78, "N": 9.56, "O": 50.21, "Si": 8.45}, "method": "One cell of this glass, which learned potentials quenched from the melt and DFT then relaxed. One cell's values scatter about the glass's. Springs kept the hot anions from pairing. So fast a quench leaves more disorder than a real glass has, and the composition may really crystallise or unmix. VASP then calculated the cells in r²SCAN+rVV10 at one k-point, without spin. A cell counts as relaxed if no force is over 0.15 eV/Å. A learned potential proposes how the ions follow a strain or a field, and directions in which it slides are pinned. That can leave one cell's modulus a fifth too high. The moduli are Voigt's averages, an upper bound. Neighbours are counted within 1.32 times the cation's usual distance to its three nearest anions, and their means are over the cations. The mean bond length averages each kind of bond's median. The formation energy is from the elements' crystals and molecules, whose runs had their own cutoff and k-meshes, with no correction. The electrons' responses are plain r²SCAN's. The spectrum is of independent electrons on a finer mesh, with the empty bands raised by HSE06's shift. Tauc's line is fitted where α is 30,000 to 200,000 per cm, and no gap is given where it ends well below the cells' lowest transitions. The index is at 633 nm, from ε∞ in a finite field, with that spectrum's dispersion.", "check_against_measurements": {"summary": "Against measurements on dense films and bulk glasses of oxides and oxynitrides, this method's mean error, and its root-mean-square error in a change, were: density 1% low and 5% (45 cases); Young's modulus 18% low and 21% (29 cases); index 1% high and 3% (34 cases); dielectric constant κ 3% low and 37% (76 cases); Tauc gap 13% low and 23% (31 cases, and 1 with no value). Over amorphous materials of all sorts, they were 1% high and 2% for 50 bond lengths, and 1% high and 13% for 53 coordination numbers. No formation energy or thermal conductivity was compared.", "properties": {"density": {"bar": "met", "least_change_taken_as_resolved": "12%"}, "Young's modulus": {"bar": "missed, with an error in a change of 21% (23% among films), against a bar of 11% and 64% for predicting no change", "least_change_taken_as_resolved": "26%"}, "refractive index": {"bar": "missed, with an error in a change of 4.1% among films, against a bar of 3.5% and 19% for predicting no change", "least_change_taken_as_resolved": "7%"}, "dielectric constant κ": {"bar": "missed, with an error in a change of 37% (45% among films), against a bar of 15% and 90% for predicting no change", "least_change_taken_as_resolved": "57%"}, "Tauc gap": {"bar": "missed, with an error in a change of 23%, against a bar of 9% and 39% for predicting no change", "least_change_taken_as_resolved": "26%"}, "mean bond length": {"bar": "missed, with an error in a change of 2.7% among films, against a bar of 2% and 22% for predicting no change", "least_change_taken_as_resolved": "4%"}, "mean coordination number": {"bar": "missed, with an error in a change of 13% (15% among films), against a bar of 10% and 69% for predicting no change", "least_change_taken_as_resolved": "17%"}}}, "atoms_in_the_cell": {"Al": 32, "N": 10, "O": 51, "Si": 9}, "density_g_per_cm3": 3.004, "youngs_modulus_gpa": 164.992, "mean_coordination": 4.415, "mean_bond_length_angstrom": 1.792, "formation_energy_ev_per_atom": -2.816, "static_dielectric_constant": 8.91, "refractive_index": 1.711, "tauc_gap_ev": 5.298, "bulk_modulus_gpa": 111.531, "shear_modulus_gpa": 65.816, "electronic_dielectric_constant": 2.877, "hse06_gap_between_levels_at_gamma_ev": 5.064, "failures": [], "structure_from_the_learned_potential": {"cubic_cell_side_angstrom": 10.475, "positions_angstrom": {"Al": [[3.591, 0.432, 4.868], [9.135, 0.804, 9.564], [1.968, 8.676, 3.391], [8.571, 10.348, 5.069], [9.065, 2.133, 7.153], [6.35, 1.321, 3.543], [3.235, 2.496, 7.188], [3.448, 5.727, 7.115], [4.934, 8.685, 4.042], [1.409, 7.032, 5.989], [8.388, 5.667, 2.254], [6.865, 9.493, 8.837], [7.387, 2.644, 1.293], [6.481, 5.758, 7.543], [9.312, 5.38, 7.265], [9.941, 6.953, 4.344], [1.386, 1.9, 8.846], [9.164, 0.711, 2.24], [4.65, 8.449, 7.026], [6.269, 5.663, 4.485], [0.572, 3.417, 5.751], [4.237, 1.052, 1.825], [2.724, 7.661, 9.06], [7.333, 8.521, 3.128], [0.376, 7.255, 0.97], [5.303, 3.284, 5.969], [8.119, 3.168, 4.756], [7.142, 4.605, 9.913], [1.355, 2.418, 1.164], [4.467, 3.694, 2.205], [4.988, 8.613, 0.764], [1.827, 9.793, 0.468]], "N": [[3.76, 10.16, 0.537], [5.697, 2.227, 2.0], [10.132, 6.218, 2.631], [9.275, 3.747, 6.28], [2.165, 10.362, 3.937], [2.937, 5.624, 8.965], [5.734, 0.417, 9.183], [4.743, 4.991, 3.621], [6.241, 7.582, 4.767], [3.106, 1.295, 8.556]], "O": [[2.299, 5.549, 2.733], [8.566, 7.985, 4.385], [8.498, 1.485, 5.647], [0.735, 1.911, 4.926], [6.29, 4.8, 6.048], [8.518, 9.299, 6.42], [7.936, 4.937, 8.432], [1.533, 2.962, 7.214], [2.44, 7.48, 7.284], [3.927, 9.063, 8.565], [7.863, 6.715, 6.851], [7.827, 4.453, 1.06], [3.902, 4.085, 6.81], [6.381, 8.764, 7.303], [7.797, 4.915, 3.807], [0.453, 1.222, 2.278], [3.493, 7.67, 3.542], [6.615, 2.924, 10.03], [1.425, 3.362, 9.944], [8.141, 2.07, 3.002], [3.937, 1.897, 5.688], [1.228, 8.682, 1.801], [6.382, 2.605, 4.757], [5.733, 2.625, 7.548], [1.459, 8.509, 9.837], [5.75, 5.566, 9.337], [8.343, 9.553, 1.788], [4.703, 0.378, 3.477], [10.255, 6.415, 6.057], [8.718, 1.524, 0.642], [0.748, 4.552, 4.454], [2.787, 5.998, 5.389], [0.256, 5.247, 8.36], [7.125, 10.201, 4.026], [4.354, 4.641, 0.772], [7.927, 1.534, 8.394], [1.14, 5.862, 0.33], [3.056, 2.41, 1.889], [0.477, 3.709, 1.93], [4.039, 7.271, 0.073], [10.254, 1.373, 8.302], [4.913, 6.705, 7.222], [9.354, 7.515, 0.127], [9.826, 10.398, 3.848], [0.968, 7.889, 4.545], [8.461, 9.657, 9.623], [4.229, 9.385, 5.585], [7.594, 7.214, 1.859], [1.131, 0.904, 10.461], [6.556, 8.425, 10.314], [5.611, 8.738, 2.38]], "Si": [[7.503, 8.07, 5.994], [0.78, 0.782, 3.837], [6.376, 1.9, 8.772], [8.131, 8.444, 0.549], [4.064, 0.138, 9.276], [4.26, 5.684, 10.082], [3.394, 5.975, 3.834], [0.787, 4.92, 2.887], [1.348, 4.98, 9.498]]}}, "structure_relaxed_by_dft": {"cubic_cell_side_angstrom": 10.463, "positions_angstrom": {"Al": [[3.586, 0.426, 4.877], [9.152, 0.804, 9.558], [1.967, 8.663, 3.386], [8.563, 10.329, 5.065], [9.043, 2.132, 7.141], [6.343, 1.321, 3.547], [3.242, 2.501, 7.18], [3.445, 5.725, 7.105], [4.936, 8.7, 4.032], [1.4, 7.02, 5.986], [8.385, 5.658, 2.246], [6.881, 9.489, 8.818], [7.373, 2.64, 1.295], [6.473, 5.753, 7.545], [9.3, 5.379, 7.256], [9.932, 6.948, 4.336], [1.382, 1.903, 8.823], [9.151, 0.71, 2.236], [4.644, 8.442, 7.026], [6.267, 5.656, 4.48], [0.573, 3.426, 5.741], [4.221, 1.042, 1.84], [2.718, 7.642, 9.06], [7.327, 8.508, 3.125], [0.397, 7.276, 0.914], [5.303, 3.286, 5.965], [8.122, 3.16, 4.746], [7.142, 4.595, 9.904], [1.34, 2.419, 1.161], [4.46, 3.681, 2.211], [4.982, 8.604, 0.758], [1.803, 9.784, 0.473]], "N": [[3.737, 10.144, 0.54], [5.686, 2.209, 2.003], [10.121, 6.228, 2.615], [9.262, 3.746, 6.266], [2.166, 10.352, 3.93], [2.938, 5.597, 8.96], [5.727, 0.407, 9.189], [4.747, 4.988, 3.609], [6.235, 7.576, 4.758], [3.099, 1.296, 8.542]], "O": [[2.297, 5.55, 2.72], [8.562, 7.991, 4.386], [8.49, 1.479, 5.636], [0.742, 1.926, 4.909], [6.284, 4.804, 6.045], [8.503, 9.294, 6.427], [7.935, 4.924, 8.424], [1.538, 2.972, 7.202], [2.421, 7.452, 7.294], [3.902, 9.053, 8.56], [7.853, 6.71, 6.858], [7.82, 4.444, 1.064], [3.902, 4.091, 6.795], [6.369, 8.762, 7.294], [7.796, 4.911, 3.802], [0.452, 1.217, 2.266], [3.496, 7.671, 3.526], [6.605, 2.92, 10.025], [1.416, 3.352, 9.938], [8.136, 2.076, 3.001], [3.934, 1.903, 5.673], [1.208, 8.686, 1.809], [6.381, 2.605, 4.76], [5.715, 2.613, 7.544], [1.438, 8.454, 9.866], [5.747, 5.552, 9.323], [8.342, 9.538, 1.79], [4.705, 0.353, 3.489], [10.232, 6.412, 6.05], [8.7, 1.523, 0.642], [0.752, 4.565, 4.445], [2.798, 6.01, 5.377], [0.262, 5.247, 8.345], [7.119, 10.189, 4.017], [4.356, 4.62, 0.773], [7.918, 1.519, 8.388], [1.144, 5.845, 0.34], [3.04, 2.402, 1.889], [0.455, 3.703, 1.929], [4.037, 7.259, 0.063], [10.243, 1.382, 8.275], [4.906, 6.703, 7.228], [9.336, 7.486, 0.108], [9.818, 10.39, 3.847], [0.973, 7.876, 4.54], [8.469, 9.647, 9.622], [4.221, 9.369, 5.59], [7.585, 7.206, 1.855], [1.094, 0.893, 10.431], [6.55, 8.42, 10.295], [5.616, 8.73, 2.366]], "Si": [[7.492, 8.059, 5.99], [0.783, 0.786, 3.831], [6.366, 1.892, 8.77], [8.12, 8.424, 0.55], [4.054, 0.14, 9.267], [4.256, 5.663, 10.073], [3.399, 5.975, 3.816], [0.779, 4.93, 2.87], [1.352, 4.97, 9.488]]}}, "run_times": ["melt and quench on the learned potential PET-MAD-S 1.6 (with VASP's single points, to correct its pressure), 6 runs (97 to 102 atoms): 3,759 to 4,085 s each on 4 vCPUs (AMD EPYC, Intel Xeon).", "r²SCAN+rVV10 relaxation in VASP, 6 runs (97 to 102 atoms): 214 to 368 s each on 16 vCPUs (AMD EPYC, Intel Xeon).", "r²SCAN response to a field in VASP, 4 runs (97 to 102 atoms): 371 to 1,030 s each on 16 vCPUs (AMD EPYC, Intel Xeon).", "r²SCAN+rVV10 force constants in VASP, 4 runs (97 to 102 atoms): 340 to 580 s each on 16 vCPUs (AMD EPYC, Intel Xeon).", "r²SCAN+rVV10 elastic constants in VASP, 6 runs (97 to 102 atoms): 626 to 794 s each on 16 vCPUs (AMD EPYC, Intel Xeon).", "HSE06 levels in VASP, 4 runs (97 to 102 atoms): 70 to 132 s each on 16 vCPUs (AMD EPYC, Intel Xeon).", "r²SCAN optical spectrum in VASP, 4 runs (97 to 102 atoms): 343 to 543 s each on 16 vCPUs (AMD EPYC, Intel Xeon)."]}